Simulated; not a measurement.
{"material": "amorphous Hf₇₀Nb₃₀ oxide", "family": "amorphous high-κ oxides", "design": {"base": "Hf", "second": "Nb", "second_percent": 30, "third": null, "third_percent": 0, "fourth": null, "fourth_percent": 0, "nitrogen": 0}, "nominal_atomic_percent": {"Hf": 22.22, "Nb": 9.52, "O": 68.25}, "method": "One cell of this glass, which learned potentials quenched from the melt and DFT then relaxed. One cell's values scatter about the glass's. Springs kept the hot anions from pairing. So fast a quench leaves more disorder than a real glass has, and the composition may really crystallise or unmix. VASP then calculated the cells in r²SCAN+rVV10 at one k-point, without spin. A cell counts as relaxed if no force is over 0.15 eV/Å. A learned potential proposes how the ions follow a strain or a field, and directions in which it slides are pinned. That can leave one cell's modulus a fifth too high. The moduli are Voigt's averages, an upper bound. Neighbours are counted within 1.32 times the cation's usual distance to its three nearest anions, and their means are over the cations. The mean bond length averages each kind of bond's median. The formation energy is from the elements' crystals and molecules, whose runs had their own cutoff and k-meshes, with no correction. The electrons' responses are plain r²SCAN's. The spectrum is of independent electrons on a finer mesh, with the empty bands raised by HSE06's shift. Tauc's line is fitted where α is 30,000 to 200,000 per cm, and no gap is given where it ends well below the cells' lowest transitions. The index is at 633 nm, from ε∞ in a finite field, with that spectrum's dispersion.", "check_against_measurements": {"summary": "Against measurements on dense films and bulk glasses of oxides and oxynitrides, this method's mean error, and its root-mean-square error in a change, were: density 1% low and 5% (45 cases); Young's modulus 18% low and 21% (29 cases); index 1% high and 3% (34 cases); dielectric constant κ 3% low and 37% (76 cases); Tauc gap 13% low and 23% (31 cases, and 1 with no value). Over amorphous materials of all sorts, they were 1% high and 2% for 50 bond lengths, and 1% high and 13% for 53 coordination numbers. No formation energy or thermal conductivity was compared.", "properties": {"density": {"bar": "met", "least_change_taken_as_resolved": "12%"}, "Young's modulus": {"bar": "missed, with an error in a change of 21% (23% among films), against a bar of 11% and 64% for predicting no change", "least_change_taken_as_resolved": "26%"}, "refractive index": {"bar": "missed, with an error in a change of 4.1% among films, against a bar of 3.5% and 19% for predicting no change", "least_change_taken_as_resolved": "7%"}, "dielectric constant κ": {"bar": "missed, with an error in a change of 37% (45% among films), against a bar of 15% and 90% for predicting no change", "least_change_taken_as_resolved": "57%"}, "Tauc gap": {"bar": "missed, with an error in a change of 23%, against a bar of 9% and 39% for predicting no change", "least_change_taken_as_resolved": "26%"}, "mean bond length": {"bar": "missed, with an error in a change of 2.7% among films, against a bar of 2% and 22% for predicting no change", "least_change_taken_as_resolved": "4%"}, "mean coordination number": {"bar": "missed, with an error in a change of 13% (15% among films), against a bar of 10% and 69% for predicting no change", "least_change_taken_as_resolved": "17%"}}}, "atoms_in_the_cell": {"Hf": 23, "Nb": 10, "O": 71}, "density_g_per_cm3": 7.894, "youngs_modulus_gpa": 144.187, "mean_coordination": 6.364, "mean_bond_length_angstrom": 2.071, "formation_energy_ev_per_atom": -3.434, "static_dielectric_constant": 21.278, "refractive_index": 2.167, "tauc_gap_ev": 4.325, "bulk_modulus_gpa": 124.838, "shear_modulus_gpa": 55.138, "electronic_dielectric_constant": 4.516, "hse06_gap_between_levels_at_gamma_ev": 3.902, "failures": [], "structure_from_the_learned_potential": {"cubic_cell_side_angstrom": 10.945, "positions_angstrom": {"Hf": [[1.564, 7.257, 1.47], [5.012, 5.926, 8.413], [1.553, 4.578, 3.205], [6.966, 10.492, 1.238], [4.163, 8.759, 3.373], [1.68, 6.187, 8.728], [7.132, 9.953, 4.521], [4.1, 8.578, 6.789], [3.781, 0.498, 8.291], [9.96, 0.059, 1.983], [8.96, 6.26, 8.21], [0.72, 1.621, 4.362], [10.274, 3.503, 6.208], [4.231, 1.398, 2.982], [4.058, 8.342, 10.224], [6.711, 2.941, 1.016], [4.006, 4.643, 0.351], [6.057, 7.151, 1.466], [9.709, 7.471, 3.065], [5.004, 4.665, 3.519], [9.162, 1.302, 10.132], [6.874, 9.465, 8.623], [6.854, 2.313, 4.982]], "Nb": [[9.079, 0.113, 6.972], [6.337, 3.133, 8.573], [3.192, 3.623, 6.268], [0.724, 10.204, 8.457], [1.872, 1.52, 0.15], [9.436, 8.152, 10.919], [6.596, 6.837, 5.266], [9.156, 3.771, 3.064], [10.203, 4.65, 0.088], [1.362, 9.517, 4.379]], "O": [[0.649, 6.426, 3.225], [3.419, 1.869, 6.836], [9.045, 6.057, 10.228], [8.46, 8.25, 9.189], [3.53, 10.614, 3.713], [4.988, 6.685, 6.428], [5.499, 3.672, 10.495], [7.818, 6.791, 6.618], [6.269, 9.422, 10.625], [3.802, 10.189, 9.9], [3.161, 4.801, 4.499], [0.008, 4.108, 1.801], [7.055, 2.507, 6.996], [3.266, 7.441, 8.28], [10.552, 6.771, 0.961], [6.027, 9.292, 2.609], [10.391, 0.729, 8.565], [8.092, 0.652, 5.325], [5.22, 6.529, 10.62], [5.152, 10.222, 7.424], [4.219, 8.134, 1.342], [6.476, 5.022, 4.861], [5.562, 7.976, 8.523], [2.203, 4.956, 7.202], [4.824, 2.877, 4.672], [0.818, 5.179, 10.215], [8.224, 1.295, 1.055], [8.51, 3.994, 1.19], [8.323, 10.275, 2.884], [2.409, 9.82, 7.61], [2.744, 5.596, 1.795], [3.432, 5.169, 9.479], [2.192, 7.533, 10.536], [5.956, 0.665, 4.083], [7.782, 9.604, 6.654], [4.739, 4.075, 7.443], [1.382, 0.049, 5.477], [8.633, 3.43, 4.999], [8.885, 10.133, 0.15], [9.564, 4.456, 7.707], [5.948, 5.166, 1.692], [8.069, 7.733, 1.284], [0.03, 0.985, 0.452], [10.461, 8.95, 1.702], [2.997, 0.76, 1.302], [2.191, 2.482, 3.325], [1.345, 2.967, 5.945], [2.166, 8.658, 2.714], [5.169, 1.707, 8.946], [10.149, 3.063, 10.111], [8.987, 5.604, 3.294], [10.881, 3.953, 4.282], [9.985, 1.834, 3.136], [0.142, 9.14, 9.801], [7.604, 2.595, 9.923], [10.199, 1.535, 6.135], [7.158, 3.091, 3.072], [5.203, 6.814, 3.429], [4.501, 3.287, 2.044], [10.459, 9.74, 7.045], [2.865, 8.457, 5.16], [10.857, 6.838, 8.061], [0.717, 10.889, 3.095], [7.988, 0.306, 8.611], [6.841, 5.094, 8.559], [1.91, 0.856, 9.291], [2.466, 3.224, 0.157], [7.868, 7.915, 4.164], [5.705, 1.099, 1.439], [5.525, 8.758, 5.147], [10.681, 8.639, 4.457]]}}, "structure_relaxed_by_dft": {"cubic_cell_side_angstrom": 10.908, "positions_angstrom": {"Hf": [[1.526, 7.277, 1.465], [4.995, 5.905, 8.388], [1.545, 4.601, 3.199], [6.952, 10.439, 1.242], [4.131, 8.727, 3.365], [1.676, 6.183, 8.703], [7.103, 9.912, 4.508], [4.091, 8.556, 6.769], [3.768, 0.51, 8.251], [9.938, 0.052, 1.988], [8.914, 6.253, 8.169], [0.73, 1.619, 4.347], [10.248, 3.497, 6.205], [4.217, 1.394, 2.969], [4.043, 8.322, 10.191], [6.679, 2.935, 1.005], [3.978, 4.644, 0.347], [6.043, 7.159, 1.441], [9.631, 7.467, 3.038], [4.989, 4.655, 3.483], [9.134, 1.29, 10.116], [6.83, 9.452, 8.598], [6.835, 2.308, 4.965]], "Nb": [[9.034, 0.123, 6.956], [6.328, 3.125, 8.548], [3.183, 3.624, 6.238], [0.715, 10.148, 8.417], [1.865, 1.507, 0.142], [9.426, 8.106, 10.848], [6.548, 6.798, 5.238], [9.132, 3.748, 3.059], [10.173, 4.629, 0.098], [1.347, 9.48, 4.394]], "O": [[0.643, 6.42, 3.215], [3.425, 1.863, 6.796], [9.008, 6.061, 10.191], [8.415, 8.232, 9.14], [3.506, 10.588, 3.728], [4.952, 6.645, 6.397], [5.482, 3.694, 10.435], [7.782, 6.778, 6.582], [6.24, 9.302, 10.63], [3.828, 10.178, 9.869], [3.16, 4.798, 4.482], [0.022, 4.077, 1.8], [7.064, 2.468, 6.982], [3.27, 7.416, 8.269], [10.487, 6.705, 0.977], [5.996, 9.251, 2.601], [10.351, 0.709, 8.537], [8.083, 0.642, 5.29], [5.204, 6.523, 10.563], [5.142, 10.209, 7.382], [4.178, 8.102, 1.341], [6.456, 4.978, 4.839], [5.549, 7.957, 8.452], [2.204, 4.964, 7.166], [4.808, 2.863, 4.634], [0.814, 5.168, 10.179], [8.211, 1.283, 1.075], [8.484, 3.988, 1.179], [8.315, 10.195, 2.876], [2.406, 9.767, 7.579], [2.726, 5.593, 1.78], [3.404, 5.152, 9.439], [2.16, 7.522, 10.494], [5.946, 0.656, 4.056], [7.732, 9.572, 6.645], [4.74, 4.049, 7.432], [1.367, 0.055, 5.49], [8.61, 3.418, 4.995], [8.849, 10.094, 0.163], [9.529, 4.444, 7.707], [5.933, 5.164, 1.668], [8.059, 7.731, 1.305], [0.03, 0.958, 0.45], [10.49, 8.89, 1.651], [2.991, 0.747, 1.293], [2.201, 2.479, 3.31], [1.355, 2.96, 5.938], [2.149, 8.65, 2.72], [5.151, 1.705, 8.933], [10.139, 3.036, 10.084], [8.976, 5.582, 3.308], [10.86, 3.912, 4.274], [9.951, 1.821, 3.126], [0.107, 9.088, 9.779], [7.584, 2.584, 9.908], [10.171, 1.533, 6.133], [7.139, 3.08, 3.055], [5.184, 6.793, 3.414], [4.502, 3.275, 2.011], [10.402, 9.701, 7.006], [2.847, 8.408, 5.144], [10.815, 6.847, 8.03], [0.724, 10.85, 3.096], [7.945, 0.311, 8.603], [6.838, 5.084, 8.529], [1.89, 0.84, 9.24], [2.461, 3.211, 0.153], [7.816, 7.881, 4.139], [5.693, 1.091, 1.419], [5.496, 8.728, 5.136], [10.61, 8.623, 4.433]]}}, "run_times": ["melt and quench on the learned potential PET-MAD-S 1.6, 6 runs (101 to 104 atoms): 3,497 to 11,283 s each on 4 vCPUs (AMD EPYC, Intel Xeon).", "r²SCAN+rVV10 relaxation in VASP, 6 runs (101 to 104 atoms): 577 to 1,253 s each on 16 vCPUs (AMD EPYC, Intel Xeon).", "r²SCAN response to a field in VASP, 4 runs (101 to 104 atoms): 1,268 to 1,672 s each on 16 vCPUs (Intel Xeon).", "r²SCAN+rVV10 force constants in VASP, 4 runs (101 to 104 atoms): 548 to 858 s each on 16 vCPUs (AMD EPYC, Intel Xeon).", "r²SCAN+rVV10 elastic constants in VASP, 6 runs (101 to 104 atoms): 1,231 to 2,307 s each on 16 vCPUs (AMD EPYC, Intel Xeon).", "HSE06 levels in VASP, 4 runs (101 to 104 atoms): 237 to 484 s each on 16 vCPUs (AMD EPYC, Intel Xeon).", "r²SCAN optical spectrum in VASP, 4 runs (101 to 104 atoms): 596 to 1,084 s each on 16 vCPUs (AMD EPYC, Intel Xeon)."]}